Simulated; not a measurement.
{"formula": "BiIrS", "space_group": "P2_13", "property": "self-trapping of a carrier as a small polaron", "of": {"carrier": "electron"}, "method": {"name": "r²SCAN supercell at one k-point, searched from several distortions in PBEsol, with the carrier's self-interaction avoided by taking its energy from an orbital of the distorted, neutral cell and its forces from a run with a twentieth of it", "program": "VASP 6.6.1, with our DFT code for the permittivities", "known_error": "In 34 cases in oxides and halides, of which only three were free holes, it agreed with measurement on whether a carrier traps itself."}, "notes": ["A starting distortion around a single atom was calculated for Ir and Bi, and for no other element.", "The values leave out spin–orbit coupling.", "The remaining notes are on the crystal's structure and ground state.", "Without spin–orbit coupling, the gap in r²SCAN of a compound of Pb, Bi or Po can be far wider than the real one, as it is in PbTe and Bi₂Te₃.", "With spin–orbit coupling a gap in r²SCAN is usually too narrow, so it needn't be nearer the real one than the gap without."], "structure": {"cell": {"a": 6.185}, "sites": [["Bi", "4a", 0.3711, 0.3711, 0.3711], ["Ir", "4a", 0.0217, 0.0217, 0.0217], ["S", "4a", 0.6175, 0.6175, 0.6175]], "relaxed_in": "r²SCAN", "starting_structure": "a calculated one from the Materials Project"}, "values": {"trapping_energy_eV": 0.0}, "ground_state": {"method": "r²SCAN", "program": "our DFT code", "energy_above_hull_meV_per_atom": 0, "magnetic_order": "none"}, "notes_on_the_results": {"notes": ["The supercell has 48 atoms, and its images lie 10.7 Å apart. In that cell, at one mean-value k-point, away from Γ, VASP relaxed four starting distortions with PBEsol, in which none bound the electron, and then the likeliest of them with r²SCAN. In r²SCAN, at that k-point, the undistorted cell's lowest empty orbital is 73% on Ir, 15% on S and 12% on Bi, counting only what lies within spheres about the atoms, which would miss much of it if it is s-like.", "No self-trapped electron was found. From the likeliest starting structure it spread too far to count as localised in both functionals, even when the forces that it exerts on the atoms were artificially increased. So the trapping energy is given as 0. A large polaron, wider than the cell, isn't ruled out."]}, "run_times": {"this_property": ["Our DFT code, r²SCAN single point (12 atoms, 54 k-points): 10 s on 4 vCPUs (AMD EPYC).", "Our DFT code, r²SCAN DFPT Γ-point phonons, permittivity and Born charges with their ground state (12 atoms, 5×5×5 k-mesh, further k-points of its own for the field's response): 46 s on 16 vCPUs (AMD EPYC)."]}}